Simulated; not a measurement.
{"formula": "Y5Ga2Bi", "space_group": "I4/mcm", "property": "optical response and colour of a metal", "method": {"name": "r²SCAN", "program": "dft", "known_error": "In our tests on 21 metals, its reflectance near 633 nm missed the measured one by 4 percentage points in the median, but by 19 to 28 in copper, TiN and AuAl₂, and in an earlier test by 38 in VN."}, "notes": ["The spectrum is that of independent particles, without local fields or spin–orbit coupling. The free electrons' damping isn't calculated, but taken as 0.1 eV. The transitions between bands are smeared by 0.1 eV, and their lifetimes, which would smooth peaks and dips, are left out.", "A reflectance is a flat surface's at normal incidence, and the colour is that of its mirror reflection in daylight. They and ε are means over polarisations. The film is free-standing and has that mean ε, and the sunlight is AM1.5G. The sphere is far smaller than the wavelength, and a value for a range is a mean over photon energy. The dip is the lowest clear local minimum from 390 to 750 nm, and its place is only rough.", "The lowest plasmon is taken as the first energy at which ε₁ rises through zero with an ε₂ under 2, or under 5 if that zero is sharp. The strongest peak of energy loss can lie far higher. Over 8 eV ε₁ often grazes zero, so the plasmon can be many eV wide, and another zero could have counted. Its energy hasn't been tested against measurement."], "values": {"unscreened_plasma_energy_of_free_electrons_eV": 2.09, "least_unscreened_plasma_energy_over_polarisations_eV": 1.9, "polarisation_of_plasmon_and_onset": "along c", "lowest_plasmon_eV": 13.5, "interband_onset_eV": null, "reflectance_percent": {"450 nm": 35, "550 nm": 44, "633 nm": 49, "650 nm": 50}, "permittivity_at_633_nm": {"ε1": -0.35, "ε2": 15}, "dip_in_reflectance": {"wavelength_nm": 460, "reflectance_percent": 35}, "interband_ε2": {"0.5 eV": 38, "0.75 eV": 21, "1 eV": 22, "1.25 eV": 24, "1.5 eV": 24, "2 eV": 15, "3 eV": 11, "5 eV": 7.5}, "plasmonic_quality_−ε1/ε2_at_633_nm": 0.02, "colour_CIELAB": {"L*": 72, "a*": 4, "b*": 10, "C*": 11}, "sunlight_absorbed_by_an_opaque_piece_percent": 51, "daylight_through_a_10_nm_film_percent": 37, "width_of_hyperbolic_range_eV": 0.0, "absorption_of_a_small_sphere_in_water_um2_per_um3": {"400 to 700 nm": 19, "700 to 1350 nm": 5.9}, "mean_interband_ε2_from_800_to_2500_nm": 24}, "structure": {"cell": {"a": 8.109, "c": 13.198}, "sites": [["Y", "4c", 0, 0, 0], ["Y", "16l", 0.1531, 0.6531, 0.14], ["Ga", "8h", 0.3509, 0.8509, 0], ["Bi", "4a", 0, 0, 0.25]], "relaxed_in": "r²SCAN", "starting_structure": "a calculated one from the Alexandria database"}, "ground_state": {"method": "r²SCAN", "program": "dft", "energy_above_hull_meV_per_atom": 5, "magnetic_order": "none"}, "notes_on_the_results": {"notes": ["The free electrons' plasma energy is 2.09 eV (1.9 across c and 2.4 along c). The plasmon is given for light polarised along c, where the crystal conducts best. That polarisation's ε₁ first rises through zero at 0.72 eV, but with an ε₂ of 23 that is too damped to count as a plasmon. The lowest zero that is sharp, or has little loss, is the plasmon at 13.50 eV.", "Up to 8 eV, the mean ε₂ of the transitions between bands has a local peak of 12 at 3.3 eV. For light polarised along c, the ε₂ of the transitions between bands is already over 1 at 0.3 eV, the lowest energy that is looked at, so no onset is given. A clear window, in which it stays under 1 just above the plasmon, is looked for only where the plasmon lies under 5 eV.", "At 633 nm, by axis, ε is −0.82 + 15i across c and 0.59 + 15i along c.", "Between 0.5 and 5 eV, a small sphere of it in water absorbs with its most prominent peak at 2.40 eV, where its cross-section for each volume is 22 μm² per μm³ and ε is −1.3 + 10i for the polarisation that absorbs most. By 5 eV that cross-section has risen further, to 67. The sphere's plasmon needs ε₁ near −3.5 and a small ε₂.", "From 3.36 eV to 3.79 eV, ε₁ is negative for one polarisation and positive for another, and that is the widest of several such stretches. But to count as hyperbolic it has to be larger in size than ε₂ in both, and no such range is 0.05 eV wide. Within that stretch it comes nearest at 3.60 eV, where ε is 1.8 + 11i across c and −1.2 + 9.4i along c."]}, "run_times": {"this_property": ["r²SCAN single point with independent-particle optics (16 atoms, 144 k-points, 36-point k-mesh for the optics, 267 bands, k·p interpolation between the k-points): 2.2 min on 4 vCPUs (AMD EPYC)."]}}